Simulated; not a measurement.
{"formula": "Pd9Sn2Sb", "space_group": "P4/mmm", "property": "relaxed structure and formation energy", "method": {"name": "r²SCAN", "program": "dft", "known_error": "On alloys and other crystals with few anions or none in our tests, it missed measured formation enthalpies by 0.05 eV per atom and volumes by 1.5% on average. Its competing phases and elements may have used any of our builds. Put on one zero, their energies agreed within 0.13 meV per atom in nine of ten, but about one magnetic run in fifty ended in another state."}, "notes": ["A learned potential took the relaxation's first steps, and DFT finished it. No distortion of lower symmetry was looked for, except any that an order of spins or orbitals brings, so the crystal may be unstable against one.", "The values with spin–orbit coupling rest on a further run, with no atom moved. All the others leave it out.", "The hull is built from a list of measured and predicted phases of these elements, in the same method. Most of those were relaxed by a learned potential and then loosely by DFT, which in a few left the potential's cell as it was.", "In our tests the cohesive energies of 22 transition metals missed by 0.4 eV per atom on average, and a compound carries its elements' errors in proportion.", "The states at the Fermi level are averaged over about 0.1 eV.", "A label such as Pd1 counts that element's sites, in the structure's order.", "The formation energy is relative to fcc Pd (ferromagnetic in r²SCAN, unlike the real metal; the moments lower that metal by about 10 meV per Pd atom), grey Sn and rhombohedral Sb.", "Our list of phases has no other structure of this formula, so none was compared.", "r²SCAN puts grey tin, the reference for Sn, about 0.1 eV per atom too far below white tin, the metal (against the real difference in Mehl et al., arXiv:2010.07168). So a metal's formation energy can be about 0.1 eV too high for each Sn atom, as our fit to measured intermetallics also finds, with a wide scatter. That changes its energy above the hull only where elemental Sn is a competing phase."], "structure": {"cell": {"a": 4.009, "c": 12.008}, "sites": [["Pd", "1a", 0, 0, 0], ["Pd", "2e", 0, 0.5, 0.5], ["Pd", "2g", 0, 0, 0.3327], ["Pd", "4i", 0, 0.5, 0.1667], ["Sn", "2h", 0.5, 0.5, 0.3351], ["Sb", "1c", 0.5, 0.5, 0]], "relaxed_in": "r²SCAN", "before_relaxation": {"source": "a calculated one from the Alexandria database", "space_group": "P4/mmm", "cell": {"a": 4.046, "c": 12.114}, "sites": [["Pd", "1a", 0, 0, 0], ["Pd", "2e", 0, 0.5, 0.5], ["Pd", "2g", 0, 0, 0.3329], ["Pd", "4i", 0, 0.5, 0.1667], ["Sn", "2h", 0.5, 0.5, 0.3349], ["Sb", "1c", 0.5, 0.5, 0]]}}, "values": {"formation_energy_eV_per_atom": -0.458, "energy_above_hull_meV_per_atom": 17, "cohesive_energy_eV_per_atom": 4.29, "band_gap_eV": 0.0, "states_at_fermi_level_per_eV_per_atom": 0.3, "unenhanced_sommerfeld_coefficient_mJ_per_K2_per_mol_of_atoms": 0.7, "density_g_per_cm3": 11.33, "volume_Å3_per_atom": 16.08, "magnetic_order": "none", "formation_energy_with_spin_orbit_eV_per_atom": -0.452, "band_gap_with_spin_orbit_eV": 0.0, "states_at_fermi_level_with_spin_orbit_per_eV_per_atom": 0.3, "dimensions_of_bonding": 3, "is_polar": false, "nearest_neighbours_Å": {"Pd–Sn": 2.82, "Pd–Pd": 2.83, "Pd–Sb": 2.83}, "neighbours": {"Pd1": "8 Pd at 2.83 Å and 4 Sb at 2.83 Å [cuboctahedron]", "Pd2": "4 Sn at 2.82 Å and 8 Pd (4 at 2.83 and 4 at 2.84 Å) [cuboctahedron]", "Pd3": "8 Pd (4 at 2.83 and 4 at 2.84 Å) and 4 Sn at 2.83 Å [cuboctahedron]", "Pd4": "8 Pd at 2.83 Å, 2 Sb at 2.83 Å and 2 Sn at 2.85 Å [cuboctahedron]", "Sn": "12 Pd (4 at 2.82, 4 at 2.83 and 4 at 2.85 Å) [cuboctahedron]", "Sb": "12 Pd at 2.83 Å [cuboctahedron]"}, "shortest_distances_of_other_pairs_Å": {"Sn–Sn": 3.96}, "lowest_mixture_of_other_formulas": [{"formula": "Pd3Sn", "space_group": "Pm-3m", "share_of_atoms": 0.667, "formation_energy_eV_per_atom": -0.5, "structure_is_from": "the Materials Project"}, {"formula": "Pd20Sb7", "space_group": "R-3", "share_of_atoms": 0.3, "formation_energy_eV_per_atom": -0.439, "structure_is_from": "the Materials Project"}, {"formula": "Pd5Sb", "space_group": "C2/m", "share_of_atoms": 0.033, "formation_energy_eV_per_atom": -0.315, "structure_is_by_analogy": true}], "energy_above_that_mixture_meV_per_atom": 17}, "notes_on_the_results": {"notes": ["The relaxed crystal is itself among the listed phases, one from Alexandria.", "No lower state came from starting with parallel spins."]}, "run_times": {"relaxation_and_ground_state": ["The learned potential PET-MAD, first guess at the structure, which DFT may not use (12 atoms): 12 s on 4 vCPUs (AMD EPYC).", "r²SCAN single point, 5 runs (12 atoms): from 11 s (50 k-points, spin-polarised) to 31 s (432 k-points) on 4 vCPUs (AMD EPYC), summing to 1.7 min.", "r²SCAN relaxation (12 atoms, 243 k-points, 5 steps): 8 s on 16 vCPUs (AMD EPYC).", "r²SCAN single point with band energies (12 atoms, 256 k-points, bands at 115 k-points): 14 s on 16 vCPUs (AMD EPYC).", "r²SCAN single point with density of states (12 atoms, 147 k-points, 1,176-point k-mesh for the density of states): 12 s on 16 vCPUs (AMD EPYC).", "r²SCAN+SOC single point with density of states (12 atoms, 147 k-points, 1,176-point k-mesh for the density of states): 37 s on 16 vCPUs (AMD EPYC).", "Together these used 26 vCPU-minutes."]}}